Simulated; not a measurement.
{"material": "amorphous SiO₂/largely crystalline HfO₂ with an oxide layer of 50% Pa and 50% Ta, at 3.6×10¹⁴ cations/cm²", "family": "thinner and thicker dipole layers between amorphous silica and largely crystalline hafnia", "design": {"dopant": "Ta", "codopant": "Pa", "share": 50, "cations": 4}, "added_cations_1e14_per_cm2": {"Pa": 1.81, "Ta": 1.81}, "method": "Learned potentials made this structure. NEP89 quenched the two films, and PET-MAD relaxed them, and then, with every mass set to 25 u, melted the middle of the stack at 5000 K, held it at 3200 K for 4.5 ps, cooled it to 1400 K in 9 ps and then to 100 K, and relaxed it. r²SCAN at 500 eV (PAW, Γ point, dipole correction) then relaxed it for up to 12 steps, towards 0.12 eV/Å. Atoms tagged 0 stayed where the potentials put them, and those tagged 2 moved as one body. The undoped stacks' and crystalline oxides' values were calculated beforehand in the DFT code, with the same PAW files. A threshold shift is the vacuum step of a blank, which is the same stack with a layer of HfO₂, less this stack's. The blank's layer has as many cations as this one. What HSE06 adds to the blank is taken from a blank with eight. No cell was tested for whether bonds still join the silica to the hafnia.", "check_against_measurements": "At this dose the method failed its check. With La, Al and Y, mean shifts from the blank were 0.165 V off, where predicting no shift gives 0.166, though the three came out in the measured order. From the stack with no layer, which wasn't the check's zero, they were 0.05 V off. The measured values were interpolated or scaled from other doses, and the other elements and quantities are unchecked at this one. No measured shift was compared for Pa. Measured with Ta alone, in other stacks: about +0.1 V from a cap of unknown dose (Sato et al., VLSI Symposium 2008).", "limits": "There is no silicon channel, gate metal or fixed charge, and the layer was put at the interface by hand. The potentials have no explicit long-range electrostatics. PET-MAD's energies favour large dipoles more than r²SCAN's do, so it probably exaggerates differences between layers. The slab's free faces can set its gap. The melt's height is fixed by an assumed volume for each oxide, which the added thickness mostly repeats.", "note": "This is one small glass. Its step scatters from glass to glass by 0.6 to 1.2 V, depending on the layer, so only the mean of many is a prediction. A state's shares are as the DFT code divides it among the atoms, and another division would give other shares.", "zero_of_the_shifts": "The blank only adds HfO₂ to HfO₂, which should shift nothing, yet its vacuum step lies 0.21 ± 0.05 V from that of the stack with no layer, for an unknown cause. So the zero of these shifts is unsure by about that much, and those from the blank were mostly more negative than the measured ones.", "threshold_shift_of_all_cells_V": {"mean": -0.216, "standard_error": 0.064, "cells": 125, "mean_from_the_stack_with_no_layer": -0.003}, "r2SCAN": {"vacuum_step_hafnia_less_silica_eV": -1.78, "slab_gap_eV": 2.847, "highest_filled_state_shares": {"O": 0.96, "Si": 0.03, "Hf": 0.01, "Pa": 0.0, "Ta": 0.0}, "lowest_empty_state_shares": {"O": 0.14, "Si": 0.0, "Hf": 0.05, "Pa": 0.8, "Ta": 0.01}, "threshold_shift_V": 0.697, "largest_force_left_eV_per_angstrom": 0.38, "dopants": {"Pa": {"effective_coordination_number": 4.99, "oxygen_bond_angstrom": 2.154, "share_of_its_oxygens_on_Si": 0.0, "share_of_its_oxygens_on_Hf": 1.0}, "Ta": {"effective_coordination_number": 5.56, "oxygen_bond_angstrom": 1.978, "share_of_its_oxygens_on_Si": 0.17, "share_of_its_oxygens_on_Hf": 0.92}}, "Si_O_Si_bridges": 45, "oxygens_on_one_Si": 7, "O_O_bonds": 0}, "structure_from_the_learned_potentials": {"cell_angstrom": [10.5, 10.5, 28.0], "elements": "O O Si Si Si Si O Si O O O Si O O O O O O O O Si Si Si Si O O O O O O O Si O O O O O O Si O Si O O O Si Si Si Si O O Si Si Si O O O Si O O O O O O Si Si Si O O O O O O Hf O O O Hf O Hf O O Hf Hf O Hf O O O O Hf O Hf Hf O O O O O O O O O O O O O O O O Hf O O Hf Hf O Hf O O O O Hf Hf Hf O Hf Hf Hf Hf O O O O O O Hf O O O O Hf Hf O O Hf Pa O Pa O O O O O O O Ta O Ta O", "tags": "01000011111001110101001001000010001001101101101111101111101100010011000011211122222122212221112211222121211111121222211212121221121122211211212111111111111111", "positions_angstrom": [[1.488, 1.186, 6.898], [3.835, 1.505, 9.94], [5.208, 3.607, 6.242], [2.001, 6.512, 8.463], [0.108, 1.765, 7.592], [2.524, 10.424, 6.672], [0.264, 3.559, 11.116], [7.965, 1.188, 11.886], [3.204, 3.584, 11.332], [3.959, 1.676, 12.828], [7.014, 2.476, 11.731], [10.142, 4.735, 7.892], [2.964, 9.984, 8.191], [9.656, 9.103, 10.68], [4.333, 9.64, 10.359], [9.361, 7.63, 12.988], [0.076, 7.246, 5.098], [6.939, 6.71, 12.944], [6.92, 10.474, 6.111], [6.055, 9.253, 12.409], [5.449, 0.636, 6.444], [6.545, 5.991, 6.384], [4.048, 4.965, 11.374], [3.738, 6.014, 6.107], [5.057, 3.62, 7.858], [6.737, 4.05, 9.884], [7.717, 6.801, 5.628], [5.443, 2.107, 5.765], [2.614, 6.814, 5.274], [1.752, 9.341, 5.74], [2.235, 7.157, 9.884], [5.653, 4.68, 8.922], [9.348, 0.839, 7.083], [1.266, 7.563, 7.467], [7.369, 7.971, 10.493], [9.539, 5.99, 7.072], [3.376, 6.123, 7.692], [3.528, 9.066, 13.1], [9.773, 4.765, 10.749], [9.103, 8.836, 6.213], [4.524, 8.968, 11.834], [0.22, 1.691, 9.205], [10.342, 3.314, 7.112], [9.532, 1.449, 11.594], [6.897, 4.046, 11.485], [9.23, 7.217, 6.028], [3.234, 1.981, 11.387], [6.488, 7.754, 11.856], [4.465, 5.277, 9.845], [9.25, 4.569, 9.232], [0.314, 1.981, 10.8], [4.172, 0.146, 9.07], [1.65, 6.737, 11.331], [8.391, 4.849, 11.663], [0.192, 6.038, 11.087], [1.254, 8.101, 12.075], [10.24, 8.702, 12.191], [7.96, 9.428, 8.308], [1.691, 1.411, 11.42], [7.555, 0.133, 10.716], [6.523, 4.466, 5.816], [3.907, 4.44, 5.679], [3.986, 0.092, 5.925], [8.161, 9.302, 9.978], [1.427, 7.761, 5.85], [8.323, 10.082, 6.881], [4.92, 7.393, 11.457], [2.856, 5.904, 12.038], [5.176, 6.732, 5.917], [1.083, 5.178, 8.503], [6.45, 5.825, 8.034], [5.37, 0.556, 8.064], [0.443, 8.253, 19.18], [7.519, 0.751, 16.149], [7.497, 4.196, 21.079], [7.073, 5.632, 17.936], [0.374, 0.529, 14.714], [9.524, 4.97, 19.264], [7.498, 7.977, 22.458], [0.503, 6.731, 20.877], [3.998, 4.202, 21.089], [5.748, 5.313, 21.362], [3.996, 7.98, 22.464], [7.846, 1.046, 13.518], [5.748, 0.069, 21.371], [0.498, 4.201, 21.088], [9.247, 1.432, 22.851], [2.84, 4.075, 15.384], [2.247, 1.436, 22.858], [3.997, 2.732, 22.482], [5.748, 1.434, 22.848], [9.043, 5.567, 17.461], [6.151, 3.888, 17.211], [6.788, 8.944, 17.255], [2.248, 9.129, 22.895], [2.248, 3.881, 22.901], [0.357, 4.482, 17.045], [2.661, 6.94, 15.82], [9.244, 3.877, 22.9], [0.5, 9.455, 21.078], [3.99, 1.483, 20.895], [0.093, 0.354, 16.791], [2.246, 6.686, 22.842], [3.821, 9.466, 17.131], [7.496, 1.479, 20.893], [4.435, 4.211, 18.243], [1.742, 1.982, 14.539], [5.353, 10.172, 19.141], [5.815, 2.82, 15.318], [0.782, 3.766, 15.215], [1.95, 9.958, 15.427], [3.986, 6.731, 20.878], [3.404, 8.587, 15.052], [0.5, 7.979, 22.463], [5.75, 9.124, 22.89], [2.248, 0.074, 21.376], [7.498, 9.451, 21.072], [2.085, 4.999, 19.242], [9.494, 9.892, 19.204], [3.996, 9.456, 21.079], [0.676, 3.605, 18.947], [0.498, 2.732, 22.483], [3.896, 8.638, 19.017], [9.249, 6.682, 22.83], [5.62, 0.24, 17.245], [9.248, 5.312, 21.362], [2.247, 5.319, 21.367], [2.171, 0.479, 17.319], [3.942, 1.238, 16.297], [5.751, 3.878, 22.901], [5.238, 5.487, 16.152], [2.124, 10.045, 19.141], [5.746, 6.684, 22.829], [0.499, 1.484, 20.896], [7.498, 2.73, 22.479], [9.771, 2.282, 15.025], [6.319, 1.962, 18.024], [9.246, 9.122, 22.888], [1.804, 2.3, 17.933], [3.825, 2.436, 14.695], [9.249, 0.068, 21.371], [9.857, 7.334, 17.895], [7.496, 6.725, 20.875], [8.573, 6.024, 13.818], [8.66, 0.883, 17.929], [9.52, 2.373, 18.808], [3.288, 5.576, 17.302], [8.111, 3.577, 16.564], [7.78, 4.042, 13.911], [10.382, 9.978, 13.178], [8.019, 6.588, 15.722], [5.489, 4.613, 12.134], [2.201, 7.579, 18.592], [5.304, 8.049, 15.29], [7.757, 2.485, 14.853], [10.393, 5.123, 14.221], [6.325, 7.217, 16.635], [4.87, 7.164, 18.081]]}, "structure_after_r2SCAN": {"cell_angstrom": [10.5, 10.5, 28.0], "elements": "O O Si Si Si Si O Si O O O Si O O O O O O O O Si Si Si Si O O O O O O O Si O O O O O O Si O Si O O O Si Si Si Si O O Si Si Si O O O Si O O O O O O Si Si Si O O O O O O Hf O O O Hf O Hf O O Hf Hf O Hf O O O O Hf O Hf Hf O O O O O O O O O O O O O O O O Hf O O Hf Hf O Hf O O O O Hf Hf Hf O Hf Hf Hf Hf O O O O O O Hf O O O O Hf Hf O O Hf Pa O Pa O O O O O O O Ta O Ta O", "tags": "01000011111001110101001001000010001001101101101111101111101100010011000011211122222122212221112211222121211111121222211212121221121122211211212111111111111111", "positions_angstrom": [[1.488, 1.186, 6.898], [3.71, 1.487, 9.88], [5.208, 3.607, 6.242], [2.001, 6.512, 8.463], [0.108, 1.765, 7.592], [2.524, 10.424, 6.672], [0.308, 3.351, 11.079], [7.822, 1.121, 11.584], [2.89, 3.353, 11.481], [3.932, 1.347, 12.69], [6.998, 2.426, 11.213], [10.142, 4.735, 7.892], [2.964, 9.984, 8.191], [9.652, 8.933, 10.524], [4.469, 9.671, 10.33], [9.086, 7.449, 12.724], [0.076, 7.246, 5.098], [6.798, 6.083, 12.402], [6.92, 10.474, 6.111], [6.14, 8.767, 12.308], [5.449, 0.636, 6.444], [6.545, 5.991, 6.384], [3.873, 4.644, 11.346], [3.738, 6.014, 6.107], [5.057, 3.62, 7.858], [6.689, 4.504, 10.11], [7.717, 6.801, 5.628], [5.443, 2.107, 5.765], [2.614, 6.814, 5.274], [1.752, 9.341, 5.74], [2.201, 7.16, 9.899], [5.653, 4.68, 8.922], [9.348, 0.839, 7.083], [1.266, 7.563, 7.467], [7.417, 7.721, 10.247], [9.539, 5.99, 7.072], [3.376, 6.123, 7.692], [3.546, 8.817, 12.842], [9.841, 4.574, 10.709], [9.103, 8.836, 6.213], [4.614, 8.746, 11.649], [0.227, 1.573, 9.171], [10.342, 3.314, 7.112], [9.433, 1.271, 11.467], [6.825, 4.009, 11.682], [9.23, 7.217, 6.028], [3.093, 1.761, 11.353], [6.45, 7.353, 11.497], [4.26, 4.934, 9.81], [9.261, 4.459, 9.209], [0.261, 1.783, 10.757], [4.172, 0.146, 9.07], [1.642, 6.62, 11.314], [8.568, 4.597, 11.68], [0.241, 5.86, 11.032], [1.12, 7.902, 12.15], [10.099, 8.498, 12.045], [7.96, 9.428, 8.308], [1.582, 1.101, 11.405], [7.44, -0.103, 10.627], [6.523, 4.466, 5.816], [3.907, 4.44, 5.679], [3.986, 0.092, 5.925], [8.137, 9.131, 9.89], [1.427, 7.761, 5.85], [8.323, 10.082, 6.881], [4.881, 7.233, 11.017], [2.831, 5.765, 12.007], [5.176, 6.732, 5.917], [1.083, 5.178, 8.503], [6.45, 5.825, 8.034], [5.37, 0.556, 8.064], [0.403, 7.883, 18.811], [7.448, 0.548, 15.74], [7.399, 3.834, 20.683], [7.025, 5.408, 17.636], [0.298, 0.359, 14.405], [9.413, 4.67, 18.87], [7.4, 7.614, 22.062], [0.404, 6.368, 20.481], [3.899, 3.839, 20.693], [5.65, 4.95, 20.966], [3.897, 7.617, 22.068], [7.54, 0.963, 13.185], [5.65, -0.294, 20.975], [0.399, 3.838, 20.692], [9.149, 1.068, 22.455], [2.735, 3.874, 15.191], [2.148, 1.073, 22.462], [3.899, 2.369, 22.086], [5.649, 1.07, 22.453], [8.968, 5.296, 17.058], [6.109, 3.66, 16.974], [6.723, 8.751, 16.874], [2.149, 8.766, 22.499], [2.149, 3.518, 22.506], [0.259, 4.161, 16.709], [2.542, 6.644, 15.515], [9.146, 3.514, 22.504], [0.402, 9.092, 20.683], [3.892, 1.12, 20.499], [-0.039, 0.135, 16.431], [2.148, 6.323, 22.446], [3.737, 9.19, 16.743], [7.398, 1.116, 20.497], [4.404, 3.928, 17.962], [1.7, 1.783, 14.293], [5.247, 9.896, 18.749], [5.719, 2.562, 15.144], [0.695, 3.546, 14.886], [1.835, 9.7, 15.086], [3.887, 6.368, 20.482], [3.278, 8.286, 14.751], [0.401, 7.616, 22.067], [5.651, 8.762, 22.494], [2.149, -0.288, 20.98], [7.399, 9.088, 20.676], [1.979, 4.641, 18.848], [9.411, 9.534, 18.831], [3.898, 9.093, 20.683], [0.525, 3.258, 18.584], [0.399, 2.369, 22.087], [3.814, 8.368, 18.632], [9.15, 6.318, 22.434], [5.519, 0.03, 16.872], [9.149, 4.949, 20.966], [2.149, 4.956, 20.971], [2.08, 0.198, 16.946], [3.838, 1.006, 16.002], [5.652, 3.515, 22.505], [5.177, 5.19, 15.874], [2.015, 9.693, 18.744], [5.647, 6.321, 22.433], [0.401, 1.12, 20.5], [7.399, 2.367, 22.083], [9.655, 2.103, 14.611], [6.362, 1.665, 17.7], [9.148, 8.759, 22.492], [1.703, 1.983, 17.6], [3.774, 2.285, 14.447], [9.151, -0.294, 20.976], [9.846, 7.049, 17.467], [7.398, 6.362, 20.479], [8.49, 5.798, 13.507], [8.558, 0.454, 17.568], [9.377, 2.043, 18.339], [3.213, 5.295, 17.008], [8.038, 3.495, 16.107], [7.359, 3.755, 13.408], [10.082, 9.757, 13.034], [7.887, 6.356, 15.397], [5.183, 4.165, 12.188], [2.164, 7.211, 18.245], [5.182, 7.706, 14.972], [7.62, 2.27, 14.558], [10.233, 4.962, 14.034], [6.232, 6.973, 16.32], [4.803, 6.893, 17.751]]}, "run_times": ["melt and quench of 2 cells with the learned potential PET-MAD, 64 runs (158 atoms): 1,996 to 6,061 s each on 4 vCPUs (AMD EPYC, Intel Xeon).", "r²SCAN relaxation, 128 runs (158 atoms): 222 to 3,724 s each on 16 vCPUs (AMD EPYC, Intel Xeon).", "HSE06 single point, 4 runs (158 atoms): 370 to 707 s each on 16 vCPUs (AMD EPYC, Intel Xeon)."]}